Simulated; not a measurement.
{"formula": "YHf2Co9", "space_group": "R-3m", "property": "relaxed structure and formation energy", "method": {"name": "r²SCAN", "program": "dft", "known_error": "On magnetic metals in our tests, it missed measured formation enthalpies by 0.08 eV per atom and volumes by 2% on average. Its competing phases and elements may have used any of our builds. Put on one zero, their energies agreed within 0.13 meV per atom in nine of ten, but about one magnetic run in fifty ended in another state."}, "notes": ["A learned potential took the relaxation's first steps, and DFT finished it. No distortion of lower symmetry was looked for, except any that an order of spins or orbitals brings, so the crystal may be unstable against one.", "The values with spin–orbit coupling rest on a further run, with no atom moved and the spins started along c. All the others leave it out.", "The hull is built from a list of measured and predicted phases of these elements, in the same method. Most of those were relaxed by a learned potential and then loosely by DFT, which in a few left the potential's cell as it was.", "In our tests the cohesive energies of 22 transition metals missed by 0.4 eV per atom on average, and a compound carries its elements' errors in proportion.", "The states at the Fermi level are averaged over about 0.1 eV.", "A label such as Co1 counts that element's sites, in the structure's order.", "The formation energy is relative to hcp Y (ferromagnetic in r²SCAN, unlike the real metal; the moments lower that metal by about 40 meV per Y atom), hcp Hf and ferromagnetic fcc Co (lower in r²SCAN than its usual form).", "Our list of phases has no other structure of this formula, so none was compared.", "r²SCAN puts the magnetic metals Cr, Fe and Co too low in energy beside many of their compounds, so one that has been made can seem unstable, most of all where that element is among its competing phases. In our tests, the formation energies of CoSb, Co₂P, Zr₂Co, HfCo₂, FeGe, FeSi and Cr₃Si lay about 0.1 to 0.2 eV per atom above measured ones, but those of Pt's alloys with Cr or Fe (CrPt₃, FePt, FePt₃ and Fe₃Pt) lay about as far below.", "r²SCAN can give a metal moments that are too large, or that the real one lacks, and can choose the wrong order."], "structure": {"cell": {"a": 4.883, "c": 23.645}, "sites": [["Y", "3a", 0, 0, 0], ["Hf", "6c", 0, 0, 0.1417], ["Co", "3b", 0, 0, 0.5], ["Co", "6c", 0, 0, 0.3308], ["Co", "18h", 0.1672, 0.8328, 0.2487]], "relaxed_in": "r²SCAN", "before_relaxation": {"source": "a calculated one from the Alexandria database", "space_group": "R-3m", "cell": {"a": 4.881, "c": 23.708}, "sites": [["Y", "3a", 0, 0, 0], ["Hf", "6c", 0, 0, 0.1401], ["Co", "3b", 0, 0, 0.5], ["Co", "6c", 0, 0, 0.3357], ["Co", "18h", 0.1633, 0.8367, 0.2485]]}}, "values": {"formation_energy_eV_per_atom": -0.175, "energy_above_hull_meV_per_atom": 30, "cohesive_energy_eV_per_atom": 5.12, "band_gap_eV": 0.0, "states_at_fermi_level_per_eV_per_atom": 1.09, "unenhanced_sommerfeld_coefficient_mJ_per_K2_per_mol_of_atoms": 2.56, "density_g_per_cm3": 9.96, "volume_Å3_per_atom": 13.56, "magnetic_order": "ferromagnetic", "kind_of_order_is_decided_in_this_method": true, "net_moment_μB_per_formula_unit": 11.59, "formation_energy_with_spin_orbit_eV_per_atom": -0.178, "band_gap_with_spin_orbit_eV": 0.0, "states_at_fermi_level_with_spin_orbit_per_eV_per_atom": 1.11, "dimensions_of_bonding": 3, "is_polar": false, "nearest_neighbours_Å": {"Co–Co": 2.4, "Hf–Co": 2.79, "Y–Co": 2.82}, "neighbours": {"Y": "18 Co (6 at 2.82 and 12 at 3.16 Å) and 2 Hf at 3.35 Å", "Hf": "12 Co (6 at 2.79, 3 at 2.88 and 3 at 2.90 Å), 3 Hf at 3.06 Å and 1 Y at 3.35 Å", "Co1": "6 Co at 2.40 Å and 6 Hf at 2.88 Å [icosahedron]", "Co2": "9 Co (3 at 2.40, 3 at 2.49 and 3 at 2.82 Å) and 3 Y at 2.82 Å", "Co3": "7 Co at 2.40 to 2.49 Å, 3 Hf (2 at 2.79 and 1 at 2.90 Å) and 2 Y at 3.16 Å [icosahedron]"}, "lowest_mixture_of_other_formulas": [{"formula": "Hf6Co23", "space_group": "Fm-3m", "share_of_atoms": 0.616, "formation_energy_eV_per_atom": -0.211, "structure_is_from": "the Materials Project"}, {"formula": "Y3Co8", "space_group": "Im-3m", "share_of_atoms": 0.306, "formation_energy_eV_per_atom": -0.14, "structure_is_by_analogy": true}, {"formula": "HfCo", "space_group": "Pm-3m", "share_of_atoms": 0.078, "formation_energy_eV_per_atom": -0.412, "structure_is_from": "the Materials Project"}], "energy_above_that_mixture_meV_per_atom": 30}, "notes_on_the_results": {"notes": ["The relaxed crystal is itself among the listed phases, one from Alexandria."]}, "run_times": {"relaxation_and_ground_state": ["The learned potential PET-OMat, first guess at the structure, which DFT may not use (12 atoms): 9 s on 4 vCPUs (AMD EPYC).", "r²SCAN single point, 3 runs (12 atoms, spin-polarised): from 33 s (64 k-points) to 2.1 min (256 k-points, light settings) on 4 vCPUs (AMD EPYC), summing to 3.4 min.", "r²SCAN relaxation, 5 runs (spin-polarised): from 31 s (12 atoms, 256 k-points, 7 steps) to 73 s (24 atoms, 128 k-points, 7 steps) on 16 vCPUs (AMD EPYC), summing to 4.3 min.", "r²SCAN single point, 7 runs (12 atoms, 256 k-points, light settings): from 11 s to 36 s (spin-polarised) on 4 vCPUs (AMD EPYC), summing to 3.1 min.", "r²SCAN single point, 9 runs (spin-polarised): from 18 s (12 atoms, 500 k-points) to 49 s (24 atoms, 338 k-points) on 16 vCPUs, summing to 4.5 min.", "r²SCAN single point with band energies (12 atoms, 500 k-points, bands at 154 k-points, spin-polarised): 30 s on 16 vCPUs (AMD EPYC).", "r²SCAN single point with density of states (12 atoms, 108 k-points, 864-point k-mesh for the density of states, spin-polarised): 17 s on 16 vCPUs (AMD EPYC).", "r²SCAN+SOC single point with density of states (12 atoms, 108 k-points, 864-point k-mesh for the density of states): 50 s on 16 vCPUs (AMD EPYC).", "Together these used 3.2 vCPU-hours."]}}